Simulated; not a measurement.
{"formula": "Li2O2", "space_group": "P-62m", "property": "doping limits", "method": {"name": "r²SCAN supercells of the charged native defects, at one k-point, corrected for their size, and set against HSE06's band edges", "program": "VASP 6.6.1, with our DFT code for the band edges and the permittivity, and pydefect 0.10.1 for the correction", "known_error": "Where two crystals' limits differed by 0.75 eV or more, the one with the lower value had reached the higher measured carrier density in 26 of 26 p-type pairs, mostly against three oxides, and 36 of 47 n-type ones, and in wide gaps the limits can be too hopeful by 0.7 eV or more."}, "notes": ["The limits are from vacancies of Li and O; the vacancy of a whole O₂ group; interstitial Li and O; the antisites Li on O and O on Li. Net charges are in brackets, with any spin. The elements' usual charges are no guide here, so each is taken with its electrons paired at growing charges of both signs, up to one that is too great for it, and beyond 4 only as far as its ions' full charges lead. One that involves only Li keeps its usual charge, though. Unpaired electrons are tried where one of those states has a level for them. A listed state needn't be the defect's stable one anywhere in the gap, and at a high charge may include carriers that the host traps beside it. A defect that rebuilds its bonds in a way that wasn't calculated may cost less, which would make a limit too hopeful. No group was calculated as an interstitial. The supercell has 96 atoms, and its images lie 9.5 Å apart. There, at one mean-value k-point, away from Γ, VASP relaxed 66 defect structures with PBEsol, and then, with r²SCAN, each defect's best at each charge that it held. A relaxation stops, often at its first step in the second functional, once it is predicted to gain under 4 meV more in the first or 8 meV in the second, and that gain is counted. One that runs out of steps may have up to 50 meV left. The size correction (after Kumagai and Oba) uses a static permittivity of 6.8 to 11.5 by axis.", "A limit is the Fermi level at which the first of these native defects costs nothing, and says nothing of whether a dopant dissolves or is shallow.", "The remaining notes are on the crystal's structure and ground state.", "The gap in r²SCAN is typically 20 to 30% too narrow, by our tests."], "caution": "Some of these results are doubtful; see the notes after them.", "values": {"host_band_gap_eV": 4.23, "p_type_limit_above_valence_band_eV": -0.58, "n_type_limit_below_conduction_band_eV": null, "growth_for_these_limits": "the one that needs the least gas", "are_only_lower_bounds": true}, "structure": {"cell": {"a": 5.306, "c": 3.953}, "sites": [["Li", "3f", 0.311, 0, 0], ["Li", "3g", 0.6449, 0, 0.5], ["O", "2e", 0, 0, 0.3097], ["O", "4h", "1/3", "2/3", 0.1917]], "relaxed_in": "r²SCAN", "starting_structure": "a guess, made by putting other elements into another crystal's structure, and relaxing or resizing it with learned potentials"}, "ground_state": {"method": "r²SCAN", "program": "our DFT code", "energy_above_hull_meV_per_atom": 14, "magnetic_order": "none"}, "notes_on_the_results": {"notes": ["Aligned by the mean electrostatic potential, HSE06's valence-band top lies 0.90 eV below r²SCAN's, and its conduction-band bottom 0.75 eV above r²SCAN's, whose gap is 2.58 eV with the supercell's settings. The chemical potentials are bounded by the crystal's competing phases, calculated in our DFT code with r²SCAN at 0 K, and by O₂ at 1000 K and 1 bar, with free energies from CODATA and the NIST-JANAF tables. Any lower form of its own formula is ignored.", "p-type limit: −0.58 eV, counted from the valence-band top into the gap, and so inside the band. Only with the Fermi level there would the O₂ vacancy (2+) cost nothing. In a gap this wide, the error in that edge leaves it open whether p-type doping is hindered. This is with chemical potentials, counted from the elements at 0 K, of −2.92 eV for Li and −0.11 eV for O, in equilibrium with solid Li₂O from the Materials Project. By these energies the crystal can't form from O₂ at 1000 K and 1 bar (−1.10 eV for O), so the growth that needs the least of that gas is taken, whether or not it is the best. For p-type doping it is usually the worst.", "In that growth, with the Fermi level at the valence-band top, the formation energies, in the order in which the donors would pin it, are 1.15 eV for the O₂ vacancy (2+), 1.08 eV for interstitial Li (+), 1.26 eV for Li on O (+) and 2.56 eV for the O₂ vacancy (+, spin 1/2). Around the O₂ vacancy (2+), its 3 nearest Li (at first 1.88 Å away) move about 0.45 Å outwards, counted from where the group's middle was.", "n-type limit: not settled, since a calculation gave no energy for Li on O (3−), which might pin first. The structures that did settle put it at 2.30 eV or more, counted from the conduction-band bottom into the gap. With the Fermi level at that value, the Li vacancy (−) costs nothing. This is in the same growth.", "In that growth, with the Fermi level at the conduction-band bottom, the formation energies, in the order in which the acceptors would pin it, are −2.30 eV for the Li vacancy (−), −7.32 eV for interstitial O (4−), −9.13 eV for the O₂ vacancy (5−, spin 1/2), −7.13 eV for the O₂ vacancy (4−), −5.05 eV for O on Li (3−), −3.32 eV for interstitial O (2−), −6.52 eV for the O vacancy (4−), −0.82 eV for Li on O (−) and −0.72 eV for O on Li (−). Around the Li vacancy (−), its 6 nearest O (at first 2.03 to 2.10 Å away) move about 0.1 Å outwards.", "HSE06 often falls short in a gap this wide. DD-RSH-CAM, a hybrid whose exact exchange follows the crystal's screening in r²SCAN, puts the band edges 7.3 eV apart, by our DFT code and without spin–orbit coupling. In oxides that is often 0.5 eV or more too wide. With its edges in place of HSE06's, the same defects would give a p-type limit of 1.29 eV. That can't be trusted across so large a difference, but the limits from HSE06 are probably too hopeful.", "The O vacancy (2+), the O vacancy (+), the O₂ vacancy (4+), the O₂ vacancy (3+), interstitial O (2+), interstitial O (+), Li on O (3+), Li on O (2+), O on Li (+), the O vacancy (2−) and the O₂ vacancy (2−) are left out, since each doesn't hold that charge here, and takes electrons from the valence band or from distant atoms. Interstitial O (5−) is left out, since it gave no energy, so a limit may in truth lie deeper in the gap. Whether a defect holds a charge was tested only in PBEsol or r²SCAN, so a state that is left out might be held with the Fermi level between r²SCAN's band edge and HSE06's. The p-type limit lies beyond r²SCAN's own band edge, so such a state could pin the Fermi level sooner. One of the runs for each of the O vacancy (2−), the O vacancy (4−), interstitial O (2−), Li on O (−) and O on Li (3−) gave no usable energy, so a cheaper form may have been missed.", "A self-trapped hole in the perfect crystal, which isn't counted here, costs nothing with the Fermi level 0.84 eV above the valence-band top, so by this method it pins the Fermi level there first.", "The remaining notes are on the crystal's structure and ground state.", "The crystal lies 14 meV per atom above another structure of this formula, one from the Materials Project in space group P6_3/mmc."]}, "run_times": {"this_property": ["Our DFT code, r²SCAN single point (12 atoms, 150 k-points): 6 s on 4 vCPUs (AMD EPYC).", "Our DFT code, HSE06 single point (12 atoms, 150 k-points): 11 s on 16 vCPUs (AMD EPYC).", "Our DFT code, r²SCAN single point with band energies (12 atoms, 288 k-points, bands at 4 k-points): 7 s on 4 vCPUs (AMD EPYC).", "Our DFT code, r²SCAN DFPT Γ-point phonons, permittivity and Born charges with their ground state (12 atoms, 150 k-points, further k-points of its own for the field's response): 25 s on 16 vCPUs (AMD EPYC).", "pydefect, finite-size charge corrections, 67 runs: 2 to 3 s each on 4 vCPUs, summing to 2.3 min.", "Our DFT code, r²SCAN DFPT permittivity and Born charges with their ground state (12 atoms, 150 k-points, further k-points of its own for the field's response): 17 s on 4 vCPUs (AMD EPYC).", "Our DFT code, RPA@r²SCAN dielectric matrix at one q-point with its ground state (12 atoms, 2×2×2 k-mesh, 865 empty bands, 150 eV screening cutoff): 11 s on 4 vCPUs (AMD EPYC).", "Our DFT code, DD-RSH-CAM single point (12 atoms, 150 k-points): 19 s on 16 vCPUs (AMD EPYC).", "Its runs, timed or not, include those on the perfect crystal, and any on an element, but not those behind its hull of competing phases."]}}